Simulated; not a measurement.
{"series": "XPS lines: interstitial H in a stack of Si₃N₄ on the polar faces of Al₀.₂₅Ga₀.₇₅N, by its depth at interface 1, the metal face, (0001), of Al₀.₂₅Ga₀.₇₅N under Si₃N₄", "what_changes": "its depth. The atom with the hole differs too, as each member says", "about": "These values are gathered from the members' own records, and the series may have further members that aren't given here. A pair of members is compared in the methods that have both. The methods disagree on it if two put it in opposite orders, each by more than any stated margin, and it's otherwise too close to tell if one is within that margin. Signs are counted likewise. A percentage is null where the mean size is within the margin. Agreement between methods doesn't show that they're right.", "quantities": [{"quantity": "the change that the defect makes in an atom's Al 2p binding energy, in eV, with the defect in charge −1", "methods_and_checks": ["XPS binding energies by ΔSCF in VASP 6.6.1, with plane waves to 420 eV and PAW potentials, in the screened hybrid HSE06, the meta-GGA r²SCAN and the GGA PBEsol, each self-consistent. A binding energy is the total energy with one core electron taken from one atom, less the ground state's, with the atoms held. The valence electrons relax about the hole. The hole is spherical and has no spin, and the other core electrons are frozen, so there are no multiplets, spin–orbit splittings, satellites or widths. The structures were relaxed beforehand in our DFT code's HSE06. The runs have the one k-point (¼, ¼, ¼). The electron leaves the cell, and the hole's periodic images are removed by this study's own solution of Komsa and Pasquarello's model, with the layers' calculated optical permittivities. That leaves a lone hole at its nearest interface, with the thick layer on each side going on for ever, and with any layer of under 8.5 Å between them as it is. No layer has free carriers. The defect has the lowest form that a search found near its site, from starts that were built by rule or proposed by learned potentials. It's named as it was built, and its bonds show what it became. Only a few of the added and near atoms have a hole. Most near ones were picked for a bond to an added atom or for the largest change of their potential in our DFT code, so they aren't typical. Each charge has the spin that a search for lower electronic states found in our DFT code, and keeps it with the hole. Of the charges that stayed at the defect, those given are up to three that HSE06 has lowest as the Fermi level crosses the gap of Al₀.₂₅Ga₀.₇₅N, with the one at its top, and the neutral one of a bare O vacancy. None under −4 was tried, and those over +4 only for some impurities and added protons. The defect's own images are removed by that model too, with static permittivities, and its cell is lined up with the clean stack at the far atoms. Each binding energy is calculated as a difference from the same line in a gas, and put on an absolute scale by the measured Al 2p at 79.33 eV in Al(C₅H₇O₂)₃ (as given in Schaaf, Lawrence Berkeley Laboratory preprint LBL-4176, 1975, on an old scale that is probably about 0.2 eV low). A shift uses no measured value. The valence edge of Al₀.₂₅Ga₀.₇₅N is its bulk's, at the layer's middle in the clean stack, in each functional's own bands, and a crystal's includes spin–orbit coupling. Its distance from this cell's last filled level is our DFT code's, with r²SCAN's for PBEsol. A measurement from the Fermi level is higher by that level's height over the edge. Against measurements, this study's HSE06 values (r²SCAN's at metals) were off on average by 0.32 eV (28.4%) in 55 shifts of atoms at interfaces or defects (with the right sign in 50 of the 51 of 0.3 eV or more), 0.33 eV (12.1%) in 16 shifts between layers (with the right sign in 16 of the 16 of 0.3 eV or more) and 0.42 eV (42% of a typical shift of 1 eV) in 38 lines counted from another element's or from a metal's Fermi level. Our marks are 25% with nine right signs in ten for each of the first two groups, and 0.5 eV for the third. By those, the first misses. Without GeO₂'s values, whose miss led us to change Ge's PAW file, the first group was 0.29 eV (26.6%) off, and the first misses. 49 more measured values have no calculated one. A measured peak's assignment to a bonding is itself often inferred, and some were measured on another shell, as Ga's and Ge's 3d. As a test of the frozen core, HSE06's shifts between gas molecules were set against all-electron ΔSCF in PySCF: Al 2p was, on average over 2 shifts, 0.15 eV (12%) off. Each value is one atom's, in one small model, and atoms of one bonding differ by a few tenths of an eV in a glass. The core is frozen but for the hole."], "members": [{"member": "interstitial H, 5.1 Å into the Al₀.₂₅Ga₀.₇₅N from interface 1: Al88, bonded to the added H, with bonds to four N and one H", "HSE06": -0.66, "r²SCAN": -0.64, "PBEsol": -0.64}, {"member": "interstitial H, 2.6 Å into the Al₀.₂₅Ga₀.₇₅N from interface 1: Al113, bonded to the added H, with bonds to four N and one H", "HSE06": -0.69, "r²SCAN": -0.67, "PBEsol": -0.66}, {"member": "interstitial H, 4.6 Å into the Al₀.₂₅Ga₀.₇₅N from interface 2: Al23, 3.7 Å from the defect's centre, with bonds to four N", "HSE06": -0.57, "r²SCAN": -0.56, "PBEsol": -0.53}, {"member": "interstitial H, 4.6 Å into the Al₀.₂₅Ga₀.₇₅N from interface 2: Al50, bonded to the added H, with bonds to four N and one H", "HSE06": -0.66, "r²SCAN": -0.64, "PBEsol": -0.63}], "agreement": {"margin": 0.1, "all methods": {"on_each_member's_sign": {"agree": 4, "disagree": 0}, "on_each_pair's_order": {"agree": 1, "disagree": 0, "too_close_to_tell": 5}}, "r²SCAN against HSE06": {"on_each_member's_sign": {"agree": 4, "disagree": 0}, "on_each_pair's_order": {"agree": 1, "disagree": 0, "too_close_to_tell": 5}, "mean_difference": 0.0175, "mean_absolute_difference_as_percent_of_the_mean_size": 2.7, "mean_absolute_difference_in_changes_between_members_as_percent_of_their_mean_size": null}, "PBEsol against HSE06": {"on_each_member's_sign": {"agree": 4, "disagree": 0}, "on_each_pair's_order": {"agree": 1, "disagree": 0, "too_close_to_tell": 5}, "mean_difference": 0.03, "mean_absolute_difference_as_percent_of_the_mean_size": 4.7, "mean_absolute_difference_in_changes_between_members_as_percent_of_their_mean_size": null}}}, {"quantity": "the change that the defect makes in an atom's Ga 2p binding energy, in eV, with the defect in charge −1", "methods_and_checks": ["XPS binding energies by ΔSCF in VASP 6.6.1, with plane waves to 420 eV and PAW potentials, in the screened hybrid HSE06, the meta-GGA r²SCAN and the GGA PBEsol, each self-consistent. A binding energy is the total energy with one core electron taken from one atom, less the ground state's, with the atoms held. The valence electrons relax about the hole. The hole is spherical and has no spin, and the other core electrons are frozen, so there are no multiplets, spin–orbit splittings, satellites or widths. The structures were relaxed beforehand in our DFT code's HSE06. The runs have the one k-point (¼, ¼, ¼). The electron leaves the cell, and the hole's periodic images are removed by this study's own solution of Komsa and Pasquarello's model, with the layers' calculated optical permittivities. That leaves a lone hole at its nearest interface, with the thick layer on each side going on for ever, and with any layer of under 8.5 Å between them as it is. No layer has free carriers. The defect has the lowest form that a search found near its site, from starts that were built by rule or proposed by learned potentials. It's named as it was built, and its bonds show what it became. Only a few of the added and near atoms have a hole. Most near ones were picked for a bond to an added atom or for the largest change of their potential in our DFT code, so they aren't typical. Each charge has the spin that a search for lower electronic states found in our DFT code, and keeps it with the hole. Of the charges that stayed at the defect, those given are up to three that HSE06 has lowest as the Fermi level crosses the gap of Al₀.₂₅Ga₀.₇₅N, with the one at its top, and the neutral one of a bare O vacancy. None under −4 was tried, and those over +4 only for some impurities and added protons. The defect's own images are removed by that model too, with static permittivities, and its cell is lined up with the clean stack at the far atoms. Each binding energy is calculated as a difference from the same line in a gas. A shift uses no measured value. The valence edge of Al₀.₂₅Ga₀.₇₅N is its bulk's, at the layer's middle in the clean stack, in each functional's own bands, and a crystal's includes spin–orbit coupling. Its distance from this cell's last filled level is our DFT code's, with r²SCAN's for PBEsol. A measurement from the Fermi level is higher by that level's height over the edge. Against measurements, this study's HSE06 values (r²SCAN's at metals) were off on average by 0.32 eV (28.4%) in 55 shifts of atoms at interfaces or defects (with the right sign in 50 of the 51 of 0.3 eV or more), 0.33 eV (12.1%) in 16 shifts between layers (with the right sign in 16 of the 16 of 0.3 eV or more) and 0.42 eV (42% of a typical shift of 1 eV) in 38 lines counted from another element's or from a metal's Fermi level. Our marks are 25% with nine right signs in ten for each of the first two groups, and 0.5 eV for the third. By those, the first misses. Without GeO₂'s values, whose miss led us to change Ge's PAW file, the first group was 0.29 eV (26.6%) off, and the first misses. 49 more measured values have no calculated one. A measured peak's assignment to a bonding is itself often inferred, and some were measured on another shell, as Ga's and Ge's 3d. Of the shifts in the first two groups, Ga's 6 were 0.39 eV (55%) off, too small. As a test of the frozen core, HSE06's shifts between gas molecules were set against all-electron ΔSCF in PySCF: Ga 2p was, on average over 2 shifts, 0.08 eV (5%) too large. Each value is one atom's, in one small model, and atoms of one bonding differ by a few tenths of an eV in a glass. The core is frozen but for the hole."], "members": [{"member": "interstitial H, 5.1 Å into the Al₀.₂₅Ga₀.₇₅N from interface 1: Ga86, bonded to the added H, with bonds to four N and one H", "HSE06": -0.67, "r²SCAN": -0.66, "PBEsol": -0.63}, {"member": "interstitial H, 5.1 Å into the Al₀.₂₅Ga₀.₇₅N from interface 1: Ga89, bonded to the added H, with bonds to four N and one H", "HSE06": -0.71, "r²SCAN": -0.71, "PBEsol": -0.69}, {"member": "interstitial H, 2.6 Å into the Al₀.₂₅Ga₀.₇₅N from interface 1: Ga118, bonded to the added H, with bonds to four N and one H", "HSE06": -0.69, "r²SCAN": -0.69, "PBEsol": -0.66}, {"member": "interstitial H, 0.9 Å into the amorphous Si₃N₄ from interface 1: Ga137, bonded to the added H, with bonds to three N and one H", "note": "With the defect in charge −1, the stack's own bond Ga137–H160 has broken.", "HSE06": -0.71, "r²SCAN": -0.69, "PBEsol": -0.66}], "agreement": {"margin": 0.1, "all methods": {"on_each_member's_sign": {"agree": 4, "disagree": 0}, "on_each_pair's_order": {"agree": 0, "disagree": 0, "too_close_to_tell": 6}}, "r²SCAN against HSE06": {"on_each_member's_sign": {"agree": 4, "disagree": 0}, "on_each_pair's_order": {"agree": 0, "disagree": 0, "too_close_to_tell": 6}, "mean_difference": 0.0075, "mean_absolute_difference_as_percent_of_the_mean_size": 1.1, "mean_absolute_difference_in_changes_between_members_as_percent_of_their_mean_size": null}, "PBEsol against HSE06": {"on_each_member's_sign": {"agree": 4, "disagree": 0}, "on_each_pair's_order": {"agree": 0, "disagree": 0, "too_close_to_tell": 6}, "mean_difference": 0.035, "mean_absolute_difference_as_percent_of_the_mean_size": 5.0, "mean_absolute_difference_in_changes_between_members_as_percent_of_their_mean_size": null}}}, {"quantity": "the change that the defect makes in an atom's N 1s binding energy, in eV, with the defect in charge −1", "methods_and_checks": ["XPS binding energies by ΔSCF in VASP 6.6.1, with plane waves to 420 eV and PAW potentials, in the screened hybrid HSE06, the meta-GGA r²SCAN and the GGA PBEsol, each self-consistent. A binding energy is the total energy with one core electron taken from one atom, less the ground state's, with the atoms held. The valence electrons relax about the hole. The hole is spherical and has no spin, and the other core electrons are frozen, so there are no multiplets, spin–orbit splittings, satellites or widths. The structures were relaxed beforehand in our DFT code's HSE06. The runs have the one k-point (¼, ¼, ¼). The electron leaves the cell, and the hole's periodic images are removed by this study's own solution of Komsa and Pasquarello's model, with the layers' calculated optical permittivities. That leaves a lone hole at its nearest interface, with the thick layer on each side going on for ever, and with any layer of under 8.5 Å between them as it is. No layer has free carriers. The defect has the lowest form that a search found near its site, from starts that were built by rule or proposed by learned potentials. It's named as it was built, and its bonds show what it became. Only a few of the added and near atoms have a hole. Most near ones were picked for a bond to an added atom or for the largest change of their potential in our DFT code, so they aren't typical. Each charge has the spin that a search for lower electronic states found in our DFT code, and keeps it with the hole. Of the charges that stayed at the defect, those given are up to three that HSE06 has lowest as the Fermi level crosses the gap of Al₀.₂₅Ga₀.₇₅N, with the one at its top, and the neutral one of a bare O vacancy. None under −4 was tried, and those over +4 only for some impurities and added protons. The defect's own images are removed by that model too, with static permittivities, and its cell is lined up with the clean stack at the far atoms. Each binding energy is calculated as a difference from the same line in a gas, and put on an absolute scale by the measured N 1s at 405.56 eV in NH₃ (as given in Huang, J. Chem. Theory Comput., 20, 7990, 2024). A shift uses no measured value. The valence edge of Al₀.₂₅Ga₀.₇₅N is its bulk's, at the layer's middle in the clean stack, in each functional's own bands, and a crystal's includes spin–orbit coupling. Its distance from this cell's last filled level is our DFT code's, with r²SCAN's for PBEsol. A measurement from the Fermi level is higher by that level's height over the edge. Against measurements, this study's HSE06 values (r²SCAN's at metals) were off on average by 0.32 eV (28.4%) in 55 shifts of atoms at interfaces or defects (with the right sign in 50 of the 51 of 0.3 eV or more), 0.33 eV (12.1%) in 16 shifts between layers (with the right sign in 16 of the 16 of 0.3 eV or more) and 0.42 eV (42% of a typical shift of 1 eV) in 38 lines counted from another element's or from a metal's Fermi level. Our marks are 25% with nine right signs in ten for each of the first two groups, and 0.5 eV for the third. By those, the first misses. Without GeO₂'s values, whose miss led us to change Ge's PAW file, the first group was 0.29 eV (26.6%) off, and the first misses. 49 more measured values have no calculated one. A measured peak's assignment to a bonding is itself often inferred, and some were measured on another shell, as Ga's and Ge's 3d. As a test of the frozen core, HSE06's shifts between gas molecules were set against all-electron ΔSCF in PySCF: N 1s was, on average over 5 shifts, 0.07 eV (2%) off. Each value is one atom's, in one small model, and atoms of one bonding differ by a few tenths of an eV in a glass. The core is frozen but for the hole."], "members": [{"member": "interstitial H, 5.1 Å into the Al₀.₂₅Ga₀.₇₅N from interface 1: N104, 2.3 Å from the defect's centre, with bonds to four Ga", "HSE06": -0.59, "r²SCAN": -0.57, "PBEsol": -0.53}, {"member": "interstitial H, 2.6 Å into the Al₀.₂₅Ga₀.₇₅N from interface 1: N130, 3.9 Å from the defect's centre, with bonds to three Ga and one Al", "HSE06": -0.34, "r²SCAN": -0.33, "PBEsol": -0.3}, {"member": "interstitial H, 0.9 Å into the amorphous Si₃N₄ from interface 1: N157, 3.9 Å from the defect's centre, with bonds to one Ga, one H and one Si", "note": "With the defect in charge −1, the stack's own bond Ga137–H160 has broken.", "HSE06": -2.95, "r²SCAN": -2.88, "PBEsol": -2.71}, {"member": "interstitial H, 0.9 Å into the amorphous Si₃N₄ from interface 1: N155, 2.7 Å from the defect's centre, with bonds to two Si and one Ga", "note": "With the defect in charge −1, the stack's own bond N155–H156 has broken.", "HSE06": -1.87, "r²SCAN": -1.84, "PBEsol": -1.7}, {"member": "interstitial H, 0.9 Å into the amorphous Si₃N₄ from interface 1: N253, 3.7 Å from the defect's centre, with bonds to two Si and one Ga", "note": "With the defect in charge −1, the stack's own bond N155–H156 has broken.", "HSE06": -0.19, "r²SCAN": -0.18, "PBEsol": -0.17}, {"member": "interstitial H, 4.9 Å into the amorphous Si₃N₄ from interface 1: N253, 4.9 Å from the defect's centre, with bonds to two Si and one Ga", "HSE06": -0.24, "r²SCAN": -0.23, "PBEsol": -0.22}, {"member": "interstitial H, 4.9 Å into the amorphous Si₃N₄ from interface 1: N270, 2.4 Å from the defect's centre, with bonds to three Si", "HSE06": -1.07, "r²SCAN": -1.05, "PBEsol": -0.98}, {"member": "interstitial H, 5.4 Å into the amorphous Si₃N₄ from interface 2: N250, 3.0 Å from the defect's centre, with bonds to four Si", "note": "With the defect in charge −1, 8 bonds beyond the defect's own atoms have formed or broken, so the changes include a rearrangement of the stack.", "HSE06": 1.23, "r²SCAN": 1.21, "PBEsol": 1.12}, {"member": "interstitial H, 5.4 Å into the amorphous Si₃N₄ from interface 2: N268, 2.4 Å from the defect's centre, with bonds to two Si", "note": "With the defect in charge −1, 8 bonds beyond the defect's own atoms have formed or broken, so the changes include a rearrangement of the stack.", "HSE06": -2.26, "r²SCAN": -2.23, "PBEsol": -2.07}, {"member": "interstitial H, 4.6 Å into the Al₀.₂₅Ga₀.₇₅N from interface 2: N65, 2.3 Å from the defect's centre, with bonds to two Al and two Ga", "HSE06": -0.57, "r²SCAN": -0.55, "PBEsol": -0.51}], "agreement": {"margin": 0.1, "all methods": {"on_each_member's_sign": {"agree": 10, "disagree": 0}, "on_each_pair's_order": {"agree": 42, "disagree": 0, "too_close_to_tell": 3}}, "r²SCAN against HSE06": {"on_each_member's_sign": {"agree": 10, "disagree": 0}, "on_each_pair's_order": {"agree": 42, "disagree": 0, "too_close_to_tell": 3}, "mean_difference": 0.02, "mean_absolute_difference_as_percent_of_the_mean_size": 2.1, "mean_absolute_difference_in_changes_between_members_as_percent_of_their_mean_size": 1.7}, "PBEsol against HSE06": {"on_each_member's_sign": {"agree": 10, "disagree": 0}, "on_each_pair's_order": {"agree": 42, "disagree": 0, "too_close_to_tell": 3}, "mean_difference": 0.078, "mean_absolute_difference_as_percent_of_the_mean_size": 8.8, "mean_absolute_difference_in_changes_between_members_as_percent_of_their_mean_size": 8.4}}}, {"quantity": "the change that the defect makes in an atom's Al 2p binding energy, in eV, with the defect in charge +1", "methods_and_checks": ["XPS binding energies by ΔSCF in VASP 6.6.1, with plane waves to 420 eV and PAW potentials, in the screened hybrid HSE06, the meta-GGA r²SCAN and the GGA PBEsol, each self-consistent. A binding energy is the total energy with one core electron taken from one atom, less the ground state's, with the atoms held. The valence electrons relax about the hole. The hole is spherical and has no spin, and the other core electrons are frozen, so there are no multiplets, spin–orbit splittings, satellites or widths. The structures were relaxed beforehand in our DFT code's HSE06. The runs have the one k-point (¼, ¼, ¼). The electron leaves the cell, and the hole's periodic images are removed by this study's own solution of Komsa and Pasquarello's model, with the layers' calculated optical permittivities. That leaves a lone hole at its nearest interface, with the thick layer on each side going on for ever, and with any layer of under 8.5 Å between them as it is. No layer has free carriers. The defect has the lowest form that a search found near its site, from starts that were built by rule or proposed by learned potentials. It's named as it was built, and its bonds show what it became. Only a few of the added and near atoms have a hole. Most near ones were picked for a bond to an added atom or for the largest change of their potential in our DFT code, so they aren't typical. Each charge has the spin that a search for lower electronic states found in our DFT code, and keeps it with the hole. Of the charges that stayed at the defect, those given are up to three that HSE06 has lowest as the Fermi level crosses the gap of Al₀.₂₅Ga₀.₇₅N, with the one at its top, and the neutral one of a bare O vacancy. None under −4 was tried, and those over +4 only for some impurities and added protons. The defect's own images are removed by that model too, with static permittivities, and its cell is lined up with the clean stack at the far atoms. Each binding energy is calculated as a difference from the same line in a gas, and put on an absolute scale by the measured Al 2p at 79.33 eV in Al(C₅H₇O₂)₃ (as given in Schaaf, Lawrence Berkeley Laboratory preprint LBL-4176, 1975, on an old scale that is probably about 0.2 eV low). A shift uses no measured value. The valence edge of Al₀.₂₅Ga₀.₇₅N is its bulk's, at the layer's middle in the clean stack, in each functional's own bands, and a crystal's includes spin–orbit coupling. Its distance from this cell's last filled level is our DFT code's, with r²SCAN's for PBEsol. A measurement from the Fermi level is higher by that level's height over the edge. Against measurements, this study's HSE06 values (r²SCAN's at metals) were off on average by 0.32 eV (28.4%) in 55 shifts of atoms at interfaces or defects (with the right sign in 50 of the 51 of 0.3 eV or more), 0.33 eV (12.1%) in 16 shifts between layers (with the right sign in 16 of the 16 of 0.3 eV or more) and 0.42 eV (42% of a typical shift of 1 eV) in 38 lines counted from another element's or from a metal's Fermi level. Our marks are 25% with nine right signs in ten for each of the first two groups, and 0.5 eV for the third. By those, the first misses. Without GeO₂'s values, whose miss led us to change Ge's PAW file, the first group was 0.29 eV (26.6%) off, and the first misses. 49 more measured values have no calculated one. A measured peak's assignment to a bonding is itself often inferred, and some were measured on another shell, as Ga's and Ge's 3d. As a test of the frozen core, HSE06's shifts between gas molecules were set against all-electron ΔSCF in PySCF: Al 2p was, on average over 2 shifts, 0.15 eV (12%) off. Each value is one atom's, in one small model, and atoms of one bonding differ by a few tenths of an eV in a glass. The core is frozen but for the hole."], "members": [{"member": "interstitial H, 3.9 Å into the Al₀.₂₅Ga₀.₇₅N from interface 1: Al88, 4.5 Å from the defect's centre, with bonds to four N", "HSE06": 0.27, "r²SCAN": 0.26, "PBEsol": 0.25}, {"member": "interstitial H, 1.4 Å into the Al₀.₂₅Ga₀.₇₅N from interface 1: Al113, 3.3 Å from the defect's centre, with bonds to four N", "HSE06": 0.45, "r²SCAN": 0.43, "PBEsol": 0.41}, {"member": "interstitial H, 5.1 Å into the Al₀.₂₅Ga₀.₇₅N from interface 2: Al23, 4.3 Å from the defect's centre, with bonds to four N", "HSE06": 0.88, "r²SCAN": 0.85, "PBEsol": 0.81}, {"member": "interstitial H, 5.1 Å into the Al₀.₂₅Ga₀.₇₅N from interface 2: Al50, 2.0 Å from the defect's centre, with bonds to four N", "HSE06": 0.44, "r²SCAN": 0.42, "PBEsol": 0.39}], "agreement": {"margin": 0.1, "all methods": {"on_each_member's_sign": {"agree": 4, "disagree": 0}, "on_each_pair's_order": {"agree": 5, "disagree": 0, "too_close_to_tell": 1}}, "r²SCAN against HSE06": {"on_each_member's_sign": {"agree": 4, "disagree": 0}, "on_each_pair's_order": {"agree": 5, "disagree": 0, "too_close_to_tell": 1}, "mean_difference": -0.02, "mean_absolute_difference_as_percent_of_the_mean_size": 3.9, "mean_absolute_difference_in_changes_between_members_as_percent_of_their_mean_size": 3.3}, "PBEsol against HSE06": {"on_each_member's_sign": {"agree": 4, "disagree": 0}, "on_each_pair's_order": {"agree": 5, "disagree": 0, "too_close_to_tell": 1}, "mean_difference": -0.045, "mean_absolute_difference_as_percent_of_the_mean_size": 8.8, "mean_absolute_difference_in_changes_between_members_as_percent_of_their_mean_size": 8.7}}}, {"quantity": "the change that the defect makes in an atom's Ga 2p binding energy, in eV, with the defect in charge +1", "methods_and_checks": ["XPS binding energies by ΔSCF in VASP 6.6.1, with plane waves to 420 eV and PAW potentials, in the screened hybrid HSE06, the meta-GGA r²SCAN and the GGA PBEsol, each self-consistent. A binding energy is the total energy with one core electron taken from one atom, less the ground state's, with the atoms held. The valence electrons relax about the hole. The hole is spherical and has no spin, and the other core electrons are frozen, so there are no multiplets, spin–orbit splittings, satellites or widths. The structures were relaxed beforehand in our DFT code's HSE06. The runs have the one k-point (¼, ¼, ¼). The electron leaves the cell, and the hole's periodic images are removed by this study's own solution of Komsa and Pasquarello's model, with the layers' calculated optical permittivities. That leaves a lone hole at its nearest interface, with the thick layer on each side going on for ever, and with any layer of under 8.5 Å between them as it is. No layer has free carriers. The defect has the lowest form that a search found near its site, from starts that were built by rule or proposed by learned potentials. It's named as it was built, and its bonds show what it became. Only a few of the added and near atoms have a hole. Most near ones were picked for a bond to an added atom or for the largest change of their potential in our DFT code, so they aren't typical. Each charge has the spin that a search for lower electronic states found in our DFT code, and keeps it with the hole. Of the charges that stayed at the defect, those given are up to three that HSE06 has lowest as the Fermi level crosses the gap of Al₀.₂₅Ga₀.₇₅N, with the one at its top, and the neutral one of a bare O vacancy. None under −4 was tried, and those over +4 only for some impurities and added protons. The defect's own images are removed by that model too, with static permittivities, and its cell is lined up with the clean stack at the far atoms. Each binding energy is calculated as a difference from the same line in a gas. A shift uses no measured value. The valence edge of Al₀.₂₅Ga₀.₇₅N is its bulk's, at the layer's middle in the clean stack, in each functional's own bands, and a crystal's includes spin–orbit coupling. Its distance from this cell's last filled level is our DFT code's, with r²SCAN's for PBEsol. A measurement from the Fermi level is higher by that level's height over the edge. Against measurements, this study's HSE06 values (r²SCAN's at metals) were off on average by 0.32 eV (28.4%) in 55 shifts of atoms at interfaces or defects (with the right sign in 50 of the 51 of 0.3 eV or more), 0.33 eV (12.1%) in 16 shifts between layers (with the right sign in 16 of the 16 of 0.3 eV or more) and 0.42 eV (42% of a typical shift of 1 eV) in 38 lines counted from another element's or from a metal's Fermi level. Our marks are 25% with nine right signs in ten for each of the first two groups, and 0.5 eV for the third. By those, the first misses. Without GeO₂'s values, whose miss led us to change Ge's PAW file, the first group was 0.29 eV (26.6%) off, and the first misses. 49 more measured values have no calculated one. A measured peak's assignment to a bonding is itself often inferred, and some were measured on another shell, as Ga's and Ge's 3d. Of the shifts in the first two groups, Ga's 6 were 0.39 eV (55%) off, too small. As a test of the frozen core, HSE06's shifts between gas molecules were set against all-electron ΔSCF in PySCF: Ga 2p was, on average over 2 shifts, 0.08 eV (5%) too large. Each value is one atom's, in one small model, and atoms of one bonding differ by a few tenths of an eV in a glass. The core is frozen but for the hole."], "members": [{"member": "interstitial H, 3.9 Å into the Al₀.₂₅Ga₀.₇₅N from interface 1: Ga86, 4.3 Å from the defect's centre, with bonds to four N", "HSE06": 0.27, "r²SCAN": 0.27, "PBEsol": 0.25}, {"member": "interstitial H, 3.9 Å into the Al₀.₂₅Ga₀.₇₅N from interface 1: Ga89, 2.2 Å from the defect's centre, with bonds to four N", "HSE06": 0.44, "r²SCAN": 0.44, "PBEsol": 0.41}, {"member": "interstitial H, 1.4 Å into the Al₀.₂₅Ga₀.₇₅N from interface 1: Ga118, 3.0 Å from the defect's centre, with bonds to four N", "HSE06": 0.41, "r²SCAN": 0.39, "PBEsol": 0.37}, {"member": "interstitial H, 1.8 Å into the amorphous Si₃N₄ from interface 1: Ga137, 4.4 Å from the defect's centre, with bonds to three N", "note": "With the defect in charge +1, the stack's own bond Ga137–H160 has broken; 5 bonds beyond the defect's own atoms have formed or broken, so the changes include a rearrangement of the stack.", "HSE06": 1.31, "r²SCAN": 1.19, "PBEsol": 1.12}], "agreement": {"margin": 0.1, "all methods": {"on_each_member's_sign": {"agree": 4, "disagree": 0}, "on_each_pair's_order": {"agree": 5, "disagree": 0, "too_close_to_tell": 1}}, "r²SCAN against HSE06": {"on_each_member's_sign": {"agree": 4, "disagree": 0}, "on_each_pair's_order": {"agree": 5, "disagree": 0, "too_close_to_tell": 1}, "mean_difference": -0.035, "mean_absolute_difference_as_percent_of_the_mean_size": 5.8, "mean_absolute_difference_in_changes_between_members_as_percent_of_their_mean_size": 12.1}, "PBEsol against HSE06": {"on_each_member's_sign": {"agree": 4, "disagree": 0}, "on_each_pair's_order": {"agree": 5, "disagree": 0, "too_close_to_tell": 1}, "mean_difference": -0.07, "mean_absolute_difference_as_percent_of_the_mean_size": 11.5, "mean_absolute_difference_in_changes_between_members_as_percent_of_their_mean_size": 16.5}}}, {"quantity": "the change that the defect makes in an atom's N 1s binding energy, in eV, with the defect in charge +1", "methods_and_checks": ["XPS binding energies by ΔSCF in VASP 6.6.1, with plane waves to 420 eV and PAW potentials, in the screened hybrid HSE06, the meta-GGA r²SCAN and the GGA PBEsol, each self-consistent. A binding energy is the total energy with one core electron taken from one atom, less the ground state's, with the atoms held. The valence electrons relax about the hole. The hole is spherical and has no spin, and the other core electrons are frozen, so there are no multiplets, spin–orbit splittings, satellites or widths. The structures were relaxed beforehand in our DFT code's HSE06. The runs have the one k-point (¼, ¼, ¼). The electron leaves the cell, and the hole's periodic images are removed by this study's own solution of Komsa and Pasquarello's model, with the layers' calculated optical permittivities. That leaves a lone hole at its nearest interface, with the thick layer on each side going on for ever, and with any layer of under 8.5 Å between them as it is. No layer has free carriers. The defect has the lowest form that a search found near its site, from starts that were built by rule or proposed by learned potentials. It's named as it was built, and its bonds show what it became. Only a few of the added and near atoms have a hole. Most near ones were picked for a bond to an added atom or for the largest change of their potential in our DFT code, so they aren't typical. Each charge has the spin that a search for lower electronic states found in our DFT code, and keeps it with the hole. Of the charges that stayed at the defect, those given are up to three that HSE06 has lowest as the Fermi level crosses the gap of Al₀.₂₅Ga₀.₇₅N, with the one at its top, and the neutral one of a bare O vacancy. None under −4 was tried, and those over +4 only for some impurities and added protons. The defect's own images are removed by that model too, with static permittivities, and its cell is lined up with the clean stack at the far atoms. Each binding energy is calculated as a difference from the same line in a gas, and put on an absolute scale by the measured N 1s at 405.56 eV in NH₃ (as given in Huang, J. Chem. Theory Comput., 20, 7990, 2024). A shift uses no measured value. The valence edge of Al₀.₂₅Ga₀.₇₅N is its bulk's, at the layer's middle in the clean stack, in each functional's own bands, and a crystal's includes spin–orbit coupling. Its distance from this cell's last filled level is our DFT code's, with r²SCAN's for PBEsol. A measurement from the Fermi level is higher by that level's height over the edge. Against measurements, this study's HSE06 values (r²SCAN's at metals) were off on average by 0.32 eV (28.4%) in 55 shifts of atoms at interfaces or defects (with the right sign in 50 of the 51 of 0.3 eV or more), 0.33 eV (12.1%) in 16 shifts between layers (with the right sign in 16 of the 16 of 0.3 eV or more) and 0.42 eV (42% of a typical shift of 1 eV) in 38 lines counted from another element's or from a metal's Fermi level. Our marks are 25% with nine right signs in ten for each of the first two groups, and 0.5 eV for the third. By those, the first misses. Without GeO₂'s values, whose miss led us to change Ge's PAW file, the first group was 0.29 eV (26.6%) off, and the first misses. 49 more measured values have no calculated one. A measured peak's assignment to a bonding is itself often inferred, and some were measured on another shell, as Ga's and Ge's 3d. As a test of the frozen core, HSE06's shifts between gas molecules were set against all-electron ΔSCF in PySCF: N 1s was, on average over 5 shifts, 0.07 eV (2%) off. Each value is one atom's, in one small model, and atoms of one bonding differ by a few tenths of an eV in a glass. The core is frozen but for the hole."], "members": [{"member": "interstitial H, 3.9 Å into the Al₀.₂₅Ga₀.₇₅N from interface 1: N104, bonded to the added H, with bonds to three Ga and one H", "HSE06": 1.31, "r²SCAN": 1.31, "PBEsol": 1.13}, {"member": "interstitial H, 1.4 Å into the Al₀.₂₅Ga₀.₇₅N from interface 1: N130, bonded to the added H, with bonds to two Ga, one Al and one H", "HSE06": 1.38, "r²SCAN": 1.38, "PBEsol": 1.2}, {"member": "interstitial H, 1.5 Å into the amorphous Si₃N₄ from interface 1: N155, 3.2 Å from the defect's centre, with bonds to two Si, one Ga and one H", "HSE06": 0.36, "r²SCAN": 0.35, "PBEsol": 0.33}, {"member": "interstitial H, 1.5 Å into the amorphous Si₃N₄ from interface 1: N253, bonded to the added H, with bonds to two Si, one Ga and one H", "HSE06": 2.82, "r²SCAN": 2.79, "PBEsol": 2.61}, {"member": "interstitial H, 1.5 Å into the amorphous Si₃N₄ from interface 1: N270, 6.3 Å from the defect's centre, with bonds to three Si", "HSE06": 0.22, "r²SCAN": 0.21, "PBEsol": 0.2}, {"member": "interstitial H, 1.8 Å into the amorphous Si₃N₄ from interface 1: N157, bonded to the added H, with bonds to two H, one Ga and one Si", "note": "With the defect in charge +1, the stack's own bond Ga137–H160 has broken; 5 bonds beyond the defect's own atoms have formed or broken, so the changes include a rearrangement of the stack. Going by the potential at this atom in our DFT code's HSE06, a cell of twice the area would add -0.11 eV to its line.", "HSE06": 0.05, "r²SCAN": 0.07, "PBEsol": 0.05}, {"member": "interstitial H, 4.7 Å into the amorphous Si₃N₄ from interface 2: N250, 2.8 Å from the defect's centre, with bonds to four Si", "HSE06": 2.15, "r²SCAN": 2.1, "PBEsol": 1.96}, {"member": "interstitial H, 4.7 Å into the amorphous Si₃N₄ from interface 2: N268, bonded to the added H, with bonds to two Si and one H", "HSE06": 0.77, "r²SCAN": 0.79, "PBEsol": 0.7}, {"member": "interstitial H, 5.1 Å into the Al₀.₂₅Ga₀.₇₅N from interface 2: N65, bonded to the added H, with bonds to two Ga, one Al and one H", "HSE06": 1.38, "r²SCAN": 1.39, "PBEsol": 1.24}], "agreement": {"margin": 0.1, "all methods": {"on_each_member's_sign": {"agree": 8, "disagree": 0, "too_close_to_tell": 1}, "on_each_pair's_order": {"agree": 33, "disagree": 0, "too_close_to_tell": 3}}, "r²SCAN against HSE06": {"on_each_member's_sign": {"agree": 8, "disagree": 0, "too_close_to_tell": 1}, "on_each_pair's_order": {"agree": 33, "disagree": 0, "too_close_to_tell": 3}, "mean_difference": -0.00556, "mean_absolute_difference_as_percent_of_the_mean_size": 1.4, "mean_absolute_difference_in_changes_between_members_as_percent_of_their_mean_size": 2.5}, "PBEsol against HSE06": {"on_each_member's_sign": {"agree": 8, "disagree": 0, "too_close_to_tell": 1}, "on_each_pair's_order": {"agree": 33, "disagree": 0, "too_close_to_tell": 3}, "mean_difference": -0.113, "mean_absolute_difference_as_percent_of_the_mean_size": 9.8, "mean_absolute_difference_in_changes_between_members_as_percent_of_their_mean_size": 9.0}}}, {"quantity": "the change that the defect makes in an atom's Si 2p binding energy, in eV, with the defect in charge −1", "methods_and_checks": ["XPS binding energies by ΔSCF in VASP 6.6.1, with plane waves to 420 eV and PAW potentials, in the screened hybrid HSE06, the meta-GGA r²SCAN and the GGA PBEsol, each self-consistent. A binding energy is the total energy with one core electron taken from one atom, less the ground state's, with the atoms held. The valence electrons relax about the hole. The hole is spherical and has no spin, and the other core electrons are frozen, so there are no multiplets, spin–orbit splittings, satellites or widths. The structures were relaxed beforehand in our DFT code's HSE06. The runs have the one k-point (¼, ¼, ¼). The electron leaves the cell, and the hole's periodic images are removed by this study's own solution of Komsa and Pasquarello's model, with the layers' calculated optical permittivities. That leaves a lone hole at its nearest interface, with the thick layer on each side going on for ever, and with any layer of under 8.5 Å between them as it is. No layer has free carriers. The defect has the lowest form that a search found near its site, from starts that were built by rule or proposed by learned potentials. It's named as it was built, and its bonds show what it became. Only a few of the added and near atoms have a hole. Most near ones were picked for a bond to an added atom or for the largest change of their potential in our DFT code, so they aren't typical. Each charge has the spin that a search for lower electronic states found in our DFT code, and keeps it with the hole. Of the charges that stayed at the defect, those given are up to three that HSE06 has lowest as the Fermi level crosses the gap of Al₀.₂₅Ga₀.₇₅N, with the one at its top, and the neutral one of a bare O vacancy. None under −4 was tried, and those over +4 only for some impurities and added protons. The defect's own images are removed by that model too, with static permittivities, and its cell is lined up with the clean stack at the far atoms. Each binding energy is calculated as a difference from the same line in a gas, and put on an absolute scale by the measured Si 2p at 107.3 eV in SiH₄ (as given in Ozaki, arXiv:1607.05544, 2016). A shift uses no measured value. The valence edge of Al₀.₂₅Ga₀.₇₅N is its bulk's, at the layer's middle in the clean stack, in each functional's own bands, and a crystal's includes spin–orbit coupling. Its distance from this cell's last filled level is our DFT code's, with r²SCAN's for PBEsol. A measurement from the Fermi level is higher by that level's height over the edge. Against measurements, this study's HSE06 values (r²SCAN's at metals) were off on average by 0.32 eV (28.4%) in 55 shifts of atoms at interfaces or defects (with the right sign in 50 of the 51 of 0.3 eV or more), 0.33 eV (12.1%) in 16 shifts between layers (with the right sign in 16 of the 16 of 0.3 eV or more) and 0.42 eV (42% of a typical shift of 1 eV) in 38 lines counted from another element's or from a metal's Fermi level. Our marks are 25% with nine right signs in ten for each of the first two groups, and 0.5 eV for the third. By those, the first misses. Without GeO₂'s values, whose miss led us to change Ge's PAW file, the first group was 0.29 eV (26.6%) off, and the first misses. 49 more measured values have no calculated one. A measured peak's assignment to a bonding is itself often inferred, and some were measured on another shell, as Ga's and Ge's 3d. Of the shifts in the first two groups, Si's 36 were 0.20 eV (10.8%) off. As a test of the frozen core, HSE06's shifts between gas molecules were set against all-electron ΔSCF in PySCF: Si 2p was, on average over 5 shifts, 0.26 eV (12%) too large. Each value is one atom's, in one small model, and atoms of one bonding differ by a few tenths of an eV in a glass. The core is frozen but for the hole."], "members": [{"member": "interstitial H, 0.9 Å into the amorphous Si₃N₄ from interface 1: Si201, 2.7 Å from the defect's centre, with bonds to three N and one H", "note": "With the defect in charge −1, the stack's own bond Ga137–H160 has broken.", "HSE06": -1.89, "PBEsol": -1.71}, {"member": "interstitial H, 0.9 Å into the amorphous Si₃N₄ from interface 1: Si229, bonded to the added H, with bonds to three N and one H", "note": "With the defect in charge −1, the stack's own bond N155–H156 has broken.", "HSE06": -0.4, "r²SCAN": -0.41, "PBEsol": -0.42}, {"member": "interstitial H, 4.9 Å into the amorphous Si₃N₄ from interface 1: Si228, bonded to the added H, with bonds to four N and one H", "HSE06": -1.21, "r²SCAN": -1.18, "PBEsol": -1.14}, {"member": "interstitial H, 5.4 Å into the amorphous Si₃N₄ from interface 2: Si205, bonded to the added H, with bonds to three N and one H", "note": "With the defect in charge −1, 8 bonds beyond the defect's own atoms have formed or broken, so the changes include a rearrangement of the stack.", "HSE06": -1.39, "r²SCAN": -1.35, "PBEsol": -1.28}]}, {"quantity": "the change that the defect makes in an atom's Si 2p binding energy, in eV, with the defect in charge +1", "methods_and_checks": ["XPS binding energies by ΔSCF in VASP 6.6.1, with plane waves to 420 eV and PAW potentials, in the screened hybrid HSE06, the meta-GGA r²SCAN and the GGA PBEsol, each self-consistent. A binding energy is the total energy with one core electron taken from one atom, less the ground state's, with the atoms held. The valence electrons relax about the hole. The hole is spherical and has no spin, and the other core electrons are frozen, so there are no multiplets, spin–orbit splittings, satellites or widths. The structures were relaxed beforehand in our DFT code's HSE06. The runs have the one k-point (¼, ¼, ¼). The electron leaves the cell, and the hole's periodic images are removed by this study's own solution of Komsa and Pasquarello's model, with the layers' calculated optical permittivities. That leaves a lone hole at its nearest interface, with the thick layer on each side going on for ever, and with any layer of under 8.5 Å between them as it is. No layer has free carriers. The defect has the lowest form that a search found near its site, from starts that were built by rule or proposed by learned potentials. It's named as it was built, and its bonds show what it became. Only a few of the added and near atoms have a hole. Most near ones were picked for a bond to an added atom or for the largest change of their potential in our DFT code, so they aren't typical. Each charge has the spin that a search for lower electronic states found in our DFT code, and keeps it with the hole. Of the charges that stayed at the defect, those given are up to three that HSE06 has lowest as the Fermi level crosses the gap of Al₀.₂₅Ga₀.₇₅N, with the one at its top, and the neutral one of a bare O vacancy. None under −4 was tried, and those over +4 only for some impurities and added protons. The defect's own images are removed by that model too, with static permittivities, and its cell is lined up with the clean stack at the far atoms. Each binding energy is calculated as a difference from the same line in a gas, and put on an absolute scale by the measured Si 2p at 107.3 eV in SiH₄ (as given in Ozaki, arXiv:1607.05544, 2016). A shift uses no measured value. The valence edge of Al₀.₂₅Ga₀.₇₅N is its bulk's, at the layer's middle in the clean stack, in each functional's own bands, and a crystal's includes spin–orbit coupling. Its distance from this cell's last filled level is our DFT code's, with r²SCAN's for PBEsol. A measurement from the Fermi level is higher by that level's height over the edge. Against measurements, this study's HSE06 values (r²SCAN's at metals) were off on average by 0.32 eV (28.4%) in 55 shifts of atoms at interfaces or defects (with the right sign in 50 of the 51 of 0.3 eV or more), 0.33 eV (12.1%) in 16 shifts between layers (with the right sign in 16 of the 16 of 0.3 eV or more) and 0.42 eV (42% of a typical shift of 1 eV) in 38 lines counted from another element's or from a metal's Fermi level. Our marks are 25% with nine right signs in ten for each of the first two groups, and 0.5 eV for the third. By those, the first misses. Without GeO₂'s values, whose miss led us to change Ge's PAW file, the first group was 0.29 eV (26.6%) off, and the first misses. 49 more measured values have no calculated one. A measured peak's assignment to a bonding is itself often inferred, and some were measured on another shell, as Ga's and Ge's 3d. Of the shifts in the first two groups, Si's 36 were 0.20 eV (10.8%) off. As a test of the frozen core, HSE06's shifts between gas molecules were set against all-electron ΔSCF in PySCF: Si 2p was, on average over 5 shifts, 0.26 eV (12%) too large. Each value is one atom's, in one small model, and atoms of one bonding differ by a few tenths of an eV in a glass. The core is frozen but for the hole."], "members": [{"member": "interstitial H, 1.5 Å into the amorphous Si₃N₄ from interface 1: Si229, 3.1 Å from the defect's centre, with bonds to four N", "HSE06": 0.36, "r²SCAN": 0.35, "PBEsol": 0.34}, {"member": "interstitial H, 1.5 Å into the amorphous Si₃N₄ from interface 1: Si228, 5.9 Å from the defect's centre, with bonds to four N", "HSE06": 0.24, "r²SCAN": 0.23, "PBEsol": 0.22}, {"member": "interstitial H, 1.8 Å into the amorphous Si₃N₄ from interface 1: Si201, 2.3 Å from the defect's centre, with bonds to three N and one H", "note": "With the defect in charge +1, the stack's own bond Ga137–H160 has broken; 5 bonds beyond the defect's own atoms have formed or broken, so the changes include a rearrangement of the stack.", "HSE06": -1.4, "r²SCAN": -1.33, "PBEsol": -1.25}, {"member": "interstitial H, 4.7 Å into the amorphous Si₃N₄ from interface 2: Si205, 3.3 Å from the defect's centre, with bonds to four N", "HSE06": 0.39, "r²SCAN": 0.37, "PBEsol": 0.36}], "agreement": {"margin": 0.1, "all methods": {"on_each_member's_sign": {"agree": 4, "disagree": 0}, "on_each_pair's_order": {"agree": 5, "disagree": 0, "too_close_to_tell": 1}}, "r²SCAN against HSE06": {"on_each_member's_sign": {"agree": 4, "disagree": 0}, "on_each_pair's_order": {"agree": 5, "disagree": 0, "too_close_to_tell": 1}, "mean_difference": 0.0075, "mean_absolute_difference_as_percent_of_the_mean_size": 4.6, "mean_absolute_difference_in_changes_between_members_as_percent_of_their_mean_size": 4.9}, "PBEsol against HSE06": {"on_each_member's_sign": {"agree": 4, "disagree": 0}, "on_each_pair's_order": {"agree": 5, "disagree": 0, "too_close_to_tell": 1}, "mean_difference": 0.02, "mean_absolute_difference_as_percent_of_the_mean_size": 9.2, "mean_absolute_difference_in_changes_between_members_as_percent_of_their_mean_size": 9.8}}}]}